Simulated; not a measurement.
{"formula": "ScPd5", "space_group": "Cmmm", "property": "orbital make-up of the electronic states", "method": {"name": "r²SCAN, with Löwdin's projections of the states", "program": "our DFT code", "known_error": "In our tests on 61 crystals, our DFT code and VASP agreed within 0.05 eV on a centre and 1 point on a share nine times in ten, but another choice of orbitals often changes a share by 10 to 60% of itself, and typically moves a centre by 0.1 eV, or by 0.3 for an early metal's d and 0.7 for a metal's p."}, "notes": ["Our DFT code projects the states on free atoms' orbitals, made orthogonal by Löwdin's method, and our own script averages over energy, so counts and shares are approximate.", "A shell's centre is the mean energy of the middle 80% of its filled states, over all its element's atoms, and its marks are the means around their 10% and 90% points. Its count includes its share of the bonds, so a formally empty shell has one too.", "Energies are from the Fermi level, and states are counted down to −12 eV, or −17 for Sc 3d. A shell may have gaps between its marks, so its centre is a mean and needn't be a level. Weight in a distant band can pull a mark far out, and the centre too.", "Densities of states are of both spins, and are converged to about 5%, except beside narrow peaks and in dips. Those at the Fermi level are averaged over about 0.1 eV, so beside a steep edge they take in its tail.", "The rest of the states lies in shells that aren't named, such as most elements' outer s, or in no orbital, as between the atoms. Most metals' empty p shells aren't projected on, so their neighbours' counts and shares take in part of that weight.", "The d shell of Sc is wide enough to take in part of the neighbours' states, so its weight in the filled states and at the Fermi level can be too high."], "values": {"filled_shells": {"Sc 3d": {"electrons_per_atom": 1.7, "centre_eV": -2.63, "lower_mark_eV": -4.5, "upper_mark_eV": -0.7}, "Pd 4d": {"electrons_per_atom": 9.3, "centre_eV": -2.62, "lower_mark_eV": -4.5, "upper_mark_eV": -0.7}}, "states_at_the_fermi_level_per_eV_per_atom": 0.65, "mean_states_per_eV_per_atom_in_ranges_from_the_fermi_level": {"−1.5 to 0 eV": 1.45, "−0.3 to 0 eV": 1.0, "0 to 0.3 eV": 0.42, "0 to 1.5 eV": 0.34}, "shares_at_the_fermi_level_percent": {"Pd 4d": 82, "Sc 3d": 5, "the rest": 14}, "states_at_the_fermi_level_per_eV_per_atom_of_its_element": {"Sc 3d": 0.19, "Pd 4d": 0.64}}, "structure": {"cell": {"a": 3.932, "b": 11.884, "c": 3.962}, "sites": [["Sc", "2a", 0, 0, 0], ["Pd", "2c", 0.5, 0, 0.5], ["Pd", "4i", 0, 0.3344, 0], ["Pd", "4j", 0, 0.1673, 0.5]], "relaxed_in": "r²SCAN", "starting_structure": "a calculated one from the Open Quantum Materials Database"}, "ground_state": {"method": "r²SCAN", "program": "our DFT code", "energy_above_hull_meV_per_atom": 0, "magnetic_order": "none"}, "notes_on_the_results": {"notes": ["Within 1.5 eV of the Fermi level the density of states, per eV and atom and averaged over about 0.1 eV, is highest (2.21) at the lower end of that range. Within 1.5 eV of the Fermi level it is lowest (0.23) at +0.35 eV."]}, "run_times": {"this_property": ["Our DFT code, r²SCAN single point with density of states (6 atoms, 900 k-points, 5,508-point k-mesh for the density of states): 24 s on 16 vCPUs (AMD EPYC)."]}}